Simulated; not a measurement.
{"formula": "Rb2SnO2", "space_group": "P2_12_12_1", "property": "electronic permittivity and Born charges", "method": {"name": "HSE06 perturbation theory, with the ions held, on the structure from r²SCAN", "program": "dft", "known_error": "In our tests of HSE06 on 19 crystals without moments, the electronic permittivity was typically 2% from the measured one, and at worst 35% too low."}, "notes": ["The indices and the reflectance, at normal incidence, hold well below the gap and above the vibrations, and the polarisability is by Clausius and Mossotti's relation. A single permittivity is a mean over directions, and the single index and the reflectance follow from the mean electronic permittivity. The principal indices are listed lowest first, and the birefringence is their spread.", "Tensors have x along a and y in the plane of a and b, and a Born tensor is that of the atom at its site's listed position, with a row for each direction of the field. An element's sites are numbered in the structure's order.", "The structure's stability wasn't tested in HSE06.", "The values leave out spin–orbit coupling.", "The remaining notes are on the crystal's structure and ground state.", "The gap in r²SCAN is typically 20 to 30% too narrow, by our tests."], "caution": "Some of these results are doubtful; see the notes after them.", "structure": {"cell": {"a": 5.776, "b": 7.503, "c": 11.277}, "sites": [["Rb", "4a", -0.0092, 0.107, 0.417], ["Rb", "4a", -0.0055, 0.6443, 0.7615], ["Sn", "4a", -0.0056, 0.6105, 0.4421], ["O", "4a", -0.0171, 0.4169, 0.564], ["O", "4a", 0.1527, 0.8028, 0.5475]], "relaxed_in": "r²SCAN", "starting_structure": "a measured one from the Crystallography Open Database"}, "values": {"electronic_permittivity": 3.44, "refractive_index": 1.85, "principal_refractive_indices": [1.839, 1.858, 1.867], "birefringence": 0.028, "reflectance_below_the_gap": 0.09, "electronic_polarisability_Å3_per_formula_unit": 13.1, "electronic_permittivity_tensor": [[3.45, 0, 0], [0, 3.49, 0], [0, 0, 3.38]], "born_charges_e": [{"site": "Rb1", "mean": 1.18, "tensor": [[1.29, -0.01, 0], [-0.05, 1.39, 0], [0.02, 0.02, 0.88]]}, {"site": "Rb2", "mean": 1.27, "tensor": [[1.04, 0.02, -0.04], [0.05, 1.2, 0.03], [-0.09, 0.02, 1.56]]}, {"site": "Sn", "mean": 1.76, "tensor": [[2.2, 0.18, 0.3], [-0.21, 1.67, -0.1], [-0.13, -0.01, 1.41]]}, {"site": "O1", "mean": -2.03, "tensor": [[-1.5, -0.03, 0.02], [-0.09, -2.35, 0.94], [0.14, 0.44, -2.23]]}, {"site": "O2", "mean": -2.19, "tensor": [[-3.03, -1.17, -0.9], [-0.94, -1.91, -0.76], [-0.29, -0.38, -1.62]]}]}, "ground_state": {"method": "r²SCAN", "program": "dft", "energy_above_hull_meV_per_atom": 0, "magnetic_order": "none"}, "notes_on_the_results": {"notes": ["Those differ slightly, which adds to the error of any difference between the runs, and can by itself fail a check.", "The field's k-mesh was a little too coarse. So HSE06's response is corrected by two thirds of the change that r²SCAN shows from that mesh to a converged one, since HSE06's electronic permittivity changed by about that share in our tests. Uncorrected, the mean electronic permittivity is 3.43."]}, "run_times": {"this_property": ["HSE06 single point (20 atoms, 12 k-points): 52 s on 16 vCPUs (Intel Xeon).", "HSE06 DFPT permittivity and Born charges with their ground state (20 atoms, 12 k-points): 17 min on 32 vCPUs (Intel Xeon).", "r²SCAN DFPT permittivity and Born charges with their ground state (20 atoms, 12 k-points): 1.8 min on 16 vCPUs (Intel Xeon).", "r²SCAN DFPT permittivity and Born charges with their ground state (20 atoms, 36 k-points, further k-points of its own for the field's response): 25 s on 16 vCPUs (AMD EPYC).", "Together these used 9.9 vCPU-hours."]}}